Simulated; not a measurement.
{"formula": "Zr5Mo", "space_group": "P4/mmm", "property": "Bader charges", "method": {"name": "r²SCAN, with Bader's analysis of the density", "program": "our DFT code", "known_error": "In our tests on over 100 crystals, our DFT code's and VASP's mean charges of an element differed by 0.01 e in the median, and by about 0.3 e at most, in perchlorates, where our DFT code's match a calculation with all the electrons."}, "notes": ["Sites are numbered by element in the order of the structure's list, and are given only where an element's atoms differ by 0.05 e or more.", "A Bader charge is not an oxidation state: in a salt it's usually smaller, and in an alloy it also counts how the atoms share the space.", "Our own script averages the atoms' charges, and gives any maximum of the density on a bond between two like atoms of a non-metal or metalloid to those atoms.", "Electrons between the atoms, as in an electride, count as an atom's unless the density has a maximum there."], "values": {"mean_charges_e": {"Zr": 0.27, "Mo": -1.37}, "charges_of_unlike_sites_e": {"Zr1": 0.06, "Zr2": 0.68, "Zr3": -0.03}, "mean_basin_volumes_Å3": {"Zr": 21.4, "Mo": 23.6}}, "structure": {"cell": {"a": 3.35, "c": 11.647}, "sites": [["Zr", "1a", 0, 0, 0], ["Zr", "2g", 0, 0, 0.3637], ["Zr", "2h", 0.5, 0.5, 0.1811], ["Mo", "1d", 0.5, 0.5, 0.5]], "relaxed_in": "r²SCAN", "starting_structure": "a calculated one from the Alexandria database"}, "ground_state": {"method": "r²SCAN", "program": "our DFT code", "energy_above_hull_meV_per_atom": 96, "magnetic_order": "none"}, "notes_on_the_results": {"notes": ["The remaining notes are on the crystal's structure and ground state.", "Another structure of this formula, one from Alexandria in space group C2/m, lies 37 meV per atom below the crystal."]}, "run_times": {"this_property": ["Our DFT code, r²SCAN single point with Bader charges (6 atoms, 726 k-points): 29 s on 4 vCPUs (Intel Xeon)."]}}